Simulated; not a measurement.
{"material": "Im-3m Fe(100) on P4/mmm TiAlN₂(001) [rock salt (100)]", "family": "joints between two conductors", "design": {"substrate": "TiAlN2", "film": "Fe", "fit": 1}, "method": "One abrupt interface between two stoichiometric slabs in vacuum, at 0 K, with the film strained to the substrate. Indices are on the axes of each space group's standard setting. Each crystal was relaxed beforehand in r²SCAN+rVV10 in VASP. The learned potential PET-MAD ranked its faces and endings, and with D3 chose the arrangement, and but for magnetic metals and some other magnets set the film's thinning and inner displacements and each slab's far face, which DFT holds as they are. r²SCAN+rVV10 in our DFT code (PAW, 480 eV, dipole correction) relaxed up to 6 Å on each side of the interface, and the same atoms of each slab alone, for up to three pairs of endings. The values are those of the pair with the highest work of separation less the cost of its two cuts, which is the potential's less what the bare slabs gain in DFT.", "check_against_measurements": {"summary": "The works were compared with published values for 30 pairs. The 6 pairs of solid elements, whose values rest on estimated surface energies, were 0.27 J/m² off (root mean square), but the 24 of a metal on a carbide, nitride or boride, mostly measured as liquid drops and then raised by 28% (the median by which the solid metals' calculated surface energies exceed their liquids' measured surface tensions), were 1.3 J/m² too high on average, and their differences hardly beat predicting none (1.15 against 1.26 J/m²). The work functions of 41 faces, nearly all of elements, were 0.31 eV off, and 0.11 eV too low on average. Works between other compounds, and the distance, are unchecked. About a fifth of the library was added after this comparison: most of its magnets, ordered alloys and semimetals, every crystal of over 24 atoms, and those with Pr, Nd or a noble gas.", "properties": {"work of separation": {"bar": "missed, with an error in a change of 1.18 J/m², against a bar of 0.45 and 1.44 for predicting no change", "least_change_taken_as_resolved": "1.45 J/m²"}, "contact potential": {"bar": "missed, with an error in a change of 0.41 eV, against a bar of 0.30 and 0.82 for predicting no change", "least_change_taken_as_resolved": "0.45 eV"}}}, "warnings": ["Under this face, TiAlN₂'s ordered cell has planes with unlike shares of Al and Ti, where a random alloy's are alike. So its bare levels and the values belong to this ordering and ending, and needn't be the alloy's.", "TiAlN₂ is a small ordered cell, which stands for a crystal whose mixed atoms are usually disordered.", "Nothing tests how far the two crystals would react in time, or whether this interface could be grown. Other faces, endings or oxygen contents can give very different values."], "substrate": {"formula": "TiAlN2", "space_group": "P4/mmm", "lattice_lengths_A": [2.923, 2.923, 4.207], "face": "(001)", "cells_in_the_ending": 1, "outer_planes_before_relaxing": "TiN, AlN at 2.1 Å", "on_the_relaxed_bare_face": "each element's outermost atom lies at a depth of 0.0 Å for N, 0.0 Å for Ti and 2.1 Å for Al", "bare_work_function_eV": 1.64}, "film": {"formula": "Fe", "space_group": "Im-3m", "lattice_lengths_A": [2.855, 2.855, 2.855], "face": "(100)", "cells_in_the_ending": 1, "outer_planes_before_relaxing": "Fe, Fe at 1.4 Å, Fe at 2.9 Å", "note": "The lattice lengths are the unstrained crystal's, and the bare levels the strained film's.", "bare_work_function_eV": 3.79}, "fit": "1 cell of Fe(100) on 1 of TiAlN₂(001), with [010] along [100], in 8.5 Å² and 21 atoms; the film is strained by +2.4% and +2.4% in the plane and −2.6% along its normal", "values": {"work_of_separation_J_per_m2": 4.67, "shortest_distance_across_A": 2.01, "contact_potential_eV": 2.15}, "standard_errors": {}, "definitions": {"work_of_separation_J_per_m2": "The energy to part the interface into two relaxed slabs, with the film still strained.", "shortest_distance_across_A": "The shortest distance between an atom of the substrate and one of the film.", "contact_potential_eV": "The film's work function less the substrate's, on the bare faces that join."}, "search": ["the learned potential PET-MAD, with D3's dispersion, relaxed 32 placings of 2 pairs of endings, and has a work of separation of 6.64 J/m² for this one", "TiAlN₂ ends, before relaxing and in one cell of its face, in TiN, AlN at 2.1 Å", "TiAlN₂'s indices are on its ordered cell's axes, and its (001) is the (100) face of its parent rock salt", "the potential has no spin, and was given Cr in place of Fe", "in the search, ferromagnetic Fe kept its bulk's structure throughout"], "other_endings": [], "bonding": "shortest distance across 2.01 Å (Fe–N, the film's atom first); contacts within 1.17 times their covalent radii and 0.7 Å of both atoms' shortest: Fe–N 11.7 per nm² at 2.01 Å, Fe–Ti 58.5 per nm² at 2.69–3.04 Å", "structure": {"cell_A": [[2.923, 0.0, 0.0], [0.0, 2.923, 0.0], [0.0, 0.0, 38.4]], "symbols": "Al N Ti N Al N Ti N Al N Ti N Fe Fe Fe Fe Fe Fe Fe Fe Fe", "substrate_atoms": 12, "positions_from_the_learned_potential_A": [[2.92, 0.0, 7.56], [1.46, 1.46, 7.47], [1.46, 1.46, 9.63], [2.92, 2.92, 9.64], [0.0, 0.0, 11.71], [1.46, 1.46, 11.71], [1.46, 1.46, 13.81], [0.0, 2.92, 13.77], [0.0, 2.92, 15.91], [1.46, 1.46, 15.84], [1.46, 1.46, 18.09], [0.0, 2.92, 17.83], [0.0, 2.92, 30.93], [1.47, 1.46, 29.54], [0.0, 2.92, 28.15], [1.47, 1.46, 26.76], [0.0, 2.92, 25.37], [1.47, 1.46, 23.98], [0.0, 2.92, 22.59], [1.47, 1.46, 21.2], [0.0, 2.92, 19.81]], "relaxed_positions_A": [[2.92, 0.0, 7.56], [1.46, 1.46, 7.47], [1.46, 1.46, 9.63], [2.92, 2.92, 9.64], [0.0, 0.0, 11.71], [1.46, 1.46, 11.71], [1.46, 1.46, 13.81], [0.0, 2.92, 13.77], [0.0, 2.92, 15.94], [1.46, 1.46, 15.87], [1.46, 1.46, 18.15], [0.0, 2.92, 17.86], [0.0, 2.92, 30.92], [1.47, 1.46, 29.53], [0.0, 2.92, 28.14], [1.47, 1.46, 26.75], [0.0, 2.92, 25.36], [1.47, 1.46, 23.97], [0.0, 2.92, 22.59], [1.46, 1.46, 21.19], [0.0, 2.92, 19.87]], "largest_force_eV_per_A": 0.044}, "run_times": ["structure search with the learned potential PET-MAD and D3 (21 atoms): 114 s on 16 vCPUs (AMD EPYC).", "r²SCAN+rVV10 relaxation of a slab in our DFT code, 3 runs (9 to 21 atoms): 26 to 171 s each on 16 vCPUs (Intel Xeon).", "r²SCAN+rVV10 single point of a slab in our DFT code, 3 runs (9 to 21 atoms): 21 to 76 s each on 16 vCPUs (Intel Xeon)."]}